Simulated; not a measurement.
{"formula": "RbTl(BH4)2", "space_group": "R-3m", "property": "refractive index and optical absorption", "method": {"name": "r²SCAN by independent particles, moved to HSE06's gap, without excitons, local fields, phonons or spin–orbit coupling", "program": "dft", "known_error": "In our tests on 54 crystals with direct gaps over 1.2 eV, it missed the refractive index measured below the gap by 3% on average, while Abbe numbers were about a quarter too high, and absorption near the edge was often only half the measured."}, "notes": ["If p, d or f levels of Tl form a band edge, spin–orbit coupling mixes them, which can shrink the spread between polarisations.", "The onsets share the error of HSE06's gap. In our tests on 56 compounds of Tl, Pb or Bi, HSE06 without spin–orbit coupling missed the measured gap by 0.5 eV on average, and was usually too wide.", "Coordinates of k are in the reciprocal axes of the conventional cell.", "The remaining notes are on the crystal's structure and ground state.", "The gap in r²SCAN is typically 20 to 30% too narrow, by our tests.", "With spin–orbit coupling a gap in r²SCAN is usually too narrow, so it needn't be nearer the real one than the gap without."], "caution": "Some of these results are doubtful; see the notes after them.", "structure": {"cell": {"a": 4.903, "c": 23.119}, "sites": [["Rb", "3a", 0, 0, 0], ["Tl", "3b", 0, 0, 0.5], ["B", "6c", 0, 0, 0.2492], ["H", "6c", 0, 0, 0.3023], ["H", "18h", 0.136, 0.864, 0.7687]], "relaxed_in": "r²SCAN", "starting_structure": "a calculated one, made by putting other elements into a structure from the Materials Project or the Crystallography Open Database and relaxing it with the learned potential PET-OMat"}, "values": {"refractive_index_at_long_wavelengths": 1.69, "electronic_permittivity": 2.87, "refractive_index_at_589_nm": 1.73, "refractive_index_at_589_nm_by_polarisation": {"across c": 1.73, "along c": 1.72}, "birefringence_at_long_wavelengths": 0.009, "birefringence_at_589_nm": 0.009, "abbe_number": 32, "onset_of_direct_absorption_at_1_per_μm_eV": 5.74, "onset_above_band_gap_eV": 0.16, "onset_of_direct_absorption_at_10_per_μm_eV": 6.0, "direct_absorption_at_589_nm_per_μm": 0, "efficiency_of_an_ideal_solar_cell_0.5_μm_thick_by_direct_absorption_percent": 0.0}, "ground_state": {"method": "r²SCAN", "program": "dft", "energy_above_hull_meV_per_atom": 6, "magnetic_order": "none"}, "notes_on_the_results": {"notes": ["Every transition is moved up by 0.62 eV, which makes the least direct gap 5.63 eV, as in HSE06. The band gap in HSE06 is 5.57 eV, and without phonons nothing is absorbed between the two.", "The transition across r²SCAN's least direct gap, at the zone-boundary point k = (0, 0, 1.5), is allowed: its Kane energy 2|p|²/m is 1.36 eV, as a mean over polarisations (0.00 across c and 4.1 along c).", "Some polarisation reaches 1 per μm at 5.65 eV, and at 5.94 eV all of them do, a spread of 0.29 eV. By axis, it is first reached at 5.94 eV across c and 5.65 eV along c.", "Up to 13 eV, the mean ε₂, smoothed by 0.1 eV, has peaks of 1.8 at 6.2 eV, 5.0 at 6.8 eV, 5.6 at 7.6 eV and 3.9 at 9.3 eV.", "Spin–orbit coupling, which is left out, narrows the least direct gap by 0.43 eV, and may move the onsets by as much."]}, "run_times": {"this_property": ["HSE06 single point with band energies (12 atoms, 32 k-points, bands at 2 k-points): 10 s on 16 vCPUs (Intel Xeon).", "r²SCAN single point with independent-particle optics (12 atoms, 108 k-points, 54 bands, k·p interpolation between the k-points): 21 s on 4 vCPUs (Intel Xeon).", "r²SCAN single point with independent-particle optics (12 atoms, 108 k-points, 1 k-point for the optics, 23 empty bands): 7 s on 4 vCPUs (Intel Xeon).", "Together these used 4.5 vCPU-minutes."]}}